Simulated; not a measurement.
{"formula": "CaZn2Si2O7·H2O", "space_group": "Aea2", "property": "band gap", "method": {"name": "HSE06, without phonons or spin–orbit coupling, but for the values that name the coupling", "program": "dft"}, "values": {"band_gap_eV": 5.54, "gap_type": "direct", "valence_top_at": "Γ", "conduction_bottom_at": "Γ", "least_direct_gap_eV": 5.54, "band_gap_with_spin_orbit_eV": 5.53}, "structure": {"cell": {"a": 12.492, "b": 6.292, "c": 8.537}, "sites": [["Ca", "4a", 0, 0, 0], ["Zn", "8b", 0.2472, 0.2421, 0.3824], ["H", "8b", 0.0469, 0.421, 0.8392], ["Si", "8b", 0.1183, 0.0038, 0.6227], ["O", "4a", 0, 0, 0.2684], ["O", "4a", 0, 0, 0.7133], ["O", "8b", 0.122, 0.3014, 0.0042], ["O", "8b", 0.128, 0.2243, 0.5272], ["O", "8b", 0.2069, 0.4936, 0.2628]], "relaxed_in": "r²SCAN", "starting_structure": "a measured one from the Crystallography Open Database"}, "ground_state": {"method": "r²SCAN", "program": "dft", "energy_above_hull_meV_per_atom": 2, "band_gap_eV": 4.28, "magnetic_order": "none"}, "notes_on_the_results": {"notes": ["The gap with spin–orbit coupling is HSE06's, less the 0.01 eV that the coupling takes from the gap in r²SCAN on this structure."], "on_the_method": {"known_error": "In our tests on crystals other than halides to which it gave 4 to 6 eV, HSE06 missed 14 measured band gaps by 0.4 eV on average, nearly always too narrow, and 28 edges of absorption by as much, either way."}}, "run_times": {"this_property": ["HSE06 single point with band energies (30 atoms, 18 k-points, bands at 4 k-points): 45 s on 16 vCPUs (AMD EPYC).", "r²SCAN+SOC single point with band energies (30 atoms, 30 k-points, with a search for the band edges over many further k-points): 1.8 min on 16 vCPUs (AMD EPYC).", "Together these used 41 vCPU-minutes.", "Of these, the runs added for a study of the band edges with spin–orbit coupling (methods run: r²SCAN+SOC) used 29 vCPU-minutes.", "A calculation may also rest on runs that weren't added for it."]}}